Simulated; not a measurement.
{"formula": "Ca2MgCu2", "space_group": "C2/c", "property": "Bader charges", "method": {"name": "r²SCAN, with Bader's analysis of the density", "program": "our DFT code", "known_error": "In our tests on over 100 crystals, our DFT code's and VASP's mean charges of an element differed by 0.01 e in the median, and by about 0.3 e at most, in perchlorates, where our DFT code's match a calculation with all the electrons."}, "notes": ["A Bader charge is not an oxidation state: in a salt it's usually smaller, and in an alloy it also counts how the atoms share the space.", "Our own script averages the atoms' charges, and gives any maximum of the density on a bond between two like atoms of a non-metal or metalloid to those atoms.", "Electrons between the atoms, as in an electride, count as an atom's unless the density has a maximum there."], "structure": {"cell": {"a": 10.325, "b": 5.813, "c": 7.915, "beta": 103.52}, "sites": [["Ca", "8f", 0.1479, 0.1408, 0.1463], ["Mg", "4e", 0, 0.6228, 0.25], ["Cu", "8f", 0.1473, 0.3494, 0.5033]], "relaxed_in": "r²SCAN", "starting_structure": "a calculated one from the Alexandria database"}, "values": {"mean_charges_e": {"Ca": 1.3, "Mg": 0.82, "Cu": -1.71}, "mean_basin_volumes_Å3": {"Ca": 16.1, "Mg": 16.1, "Cu": 33.6}}, "ground_state": {"method": "r²SCAN", "program": "our DFT code", "energy_above_hull_meV_per_atom": 17, "magnetic_order": "none"}, "run_times": {"this_property": ["Our DFT code, r²SCAN single point with Bader charges (10 atoms, 400 k-points): 16 s on 16 vCPUs (AMD EPYC)."]}}